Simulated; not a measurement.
{"formula": "HfRh", "space_group": "Pm-3m", "property": "shifts of the vibrations at Γ with pressure", "method": {"name": "harmonic modes at Γ, from force constants by perturbation theory in r²SCAN, in cells with 2% less and more volume, with the shape and atoms relaxed", "program": "The DFT code, with our own scripts for the modes and their slopes", "known_error": "In our only test on a metal, Sb, the slope was nearly twice the measured one, while in 14 insulators without moments, half of 62 measured slopes, all under 10 cm⁻¹ per GPa, were met within 0.4."}, "notes": ["A Grüneisen parameter is −d ln ν/d ln V, and a slope is that times the frequency over the bulk modulus, both at zero pressure and 0 K.", "In our tests, two codes' Grüneisen parameters differed by up to 0.15 for lines above 170 cm⁻¹, and mostly by up to 0.4 for those from 90 to 150, and none under 90 was compared. For a line near 90 cm⁻¹ that pressure softens fast, they were −5.9 and −4.4.", "In our tests on 20 non-magnetic metals in r²SCAN, 1.5 times the k-points along each axis changed the highest line's Grüneisen parameter by 3% or less in 18, and by 10 and 14% in the other two.", "The k-points can move a metal's low modes far: in our tests a denser mesh raised one by half in one metal, and made a large imaginary one real in another.", "The values leave out spin–orbit coupling.", "The remaining notes are on the crystal's structure and ground state.", "A real form can lie above another if it is made at high pressure or temperature. DFT can also misrank two forms, as r²SCAN puts rutile above anatase, and hcp Co above bcc."], "caution": "Some of these results are doubtful; see the notes after them.", "values": {"highest_mode_slope_cm-1_per_GPa": 2.2, "highest_mode_gruneisen_parameter": 2.9, "least_gruneisen_parameter_of_modes_from_50_cm-1": 2.9, "modes": [{"frequency_cm-1": 143, "symmetry": "T1u", "allowed_in": "infrared", "gruneisen_parameter": 2.9, "slope_cm-1_per_GPa": 2.2, "kinetic_energy_and_motion": "Rh 63%, Hf 37%"}], "bulk_modulus_GPa": 188}, "structure": {"cell": {"a": 3.254}, "sites": [["Hf", "1a", 0, 0, 0], ["Rh", "1b", 0.5, 0.5, 0.5]], "relaxed_in": "r²SCAN", "starting_structure": "a measured one from the Crystallography Open Database"}, "ground_state": {"method": "r²SCAN", "program": "dft", "energy_above_hull_meV_per_atom": 71, "magnetic_order": "none"}, "notes_on_the_results": {"notes": ["If it's really a metal, free electrons largely hide the infrared lines.", "A separate calculation of its harmonic spectrum, by frozen waves, found no imaginary mode at its own wavevectors.", "The remaining notes are on the crystal's structure and ground state.", "The crystal lies 71 meV per atom above another structure of this formula, one built by analogy with a form of ZrRh, in space group Cmcm."]}, "run_times": {"this_property": ["r²SCAN relaxation in a fixed cell, 3 runs (2 atoms, 6,912 k-points, 1 step): 9 s each on 4 vCPUs (AMD EPYC), summing to 27 s.", "r²SCAN DFPT Γ-point phonons with their ground state, 3 runs (2 atoms, 5,488 k-points): 35 to 40 s each on 16 vCPUs (AMD EPYC), summing to 1.9 min.", "Together these used 32 vCPU-minutes."]}}